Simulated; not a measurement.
{"formula": "Pd3In7", "space_group": "Im-3m", "property": "surface energy and work function", "of": {"face": "(1 1 1)", "termination": "In, with Pd3In3 at 0.78 Å beneath it as cut"}, "method": {"name": "r²SCAN on a slab", "program": "dft", "known_error": "In our r²SCAN tests, work functions were 0.2 eV too low on average and up to 0.7 (37 faces of 16 crystals), and five elements' mean surface energies within 21% of measurement; compounds' are untested."}, "notes": ["The surface stress is rough: in our test on one face of a metal, it went from 0.8 to 1.9 N/m with the mesh and the thickness.", "The cut parts a slightly buckled plane of atoms, and a face that ends in the whole plane can have very different values.", "The cut breaks 11.5 Pd–In (2.78 to 2.80 Å), 9.0 In–In (2.90 to 3.36 Å) and 1.9 Pd–Pd (2.88 Å) bonds per nm², for the two new faces together.", "The slab is bare and stoichiometric. A learned potential (PET-OMat) chose its cut and starting positions, from which r²SCAN relaxed it. A reconstruction may have been missed, and no other thickness was tried."], "values": {"surface_energy_J_per_m2": 0.83, "work_function_eV": 3.95, "tensile_surface_stress_averaged_over_directions_N_per_m": 0.0, "outer_atoms_move_out_from_slab_middle_A": {"In": -0.36}}, "structure": {"cell": {"a": 9.502}, "sites": [["Pd", "12e", 0.3482, 0, 0], ["In", "12d", 0.25, 0, 0.5], ["In", "16f", 0.1618, 0.1618, 0.1618]], "relaxed_in": "r²SCAN", "starting_structure": "a calculated one from the Materials Project", "slab": {"atoms": 80, "thickness_A": 11.0, "surface_cell": {"a": 13.44, "b": 13.44, "gamma": 60.0}}}, "ground_state": {"method": "r²SCAN", "program": "dft", "energy_above_hull_meV_per_atom": 0, "magnetic_order": "none"}, "run_times": {"this_property": ["The learned potential PET-OMat, first guess at the structure, which DFT may not use (20 atoms): 10 s on 4 vCPUs (AMD EPYC).", "The learned potential PET-OMat, screening and relaxations of candidate slabs, 3 runs (at most 112 atoms): from 68 s (1 face) to 4.5 min (7 faces) on 16 vCPUs (AMD EPYC), summing to 6.9 min.", "r²SCAN relaxation in a fixed cell, 6 runs (cell with vacuum): from 59 s (40 atoms, 25 k-points, 4 steps) to 2.6 min (60 atoms, 16 k-points, 7 steps) on 16 vCPUs (AMD EPYC), summing to 8.8 min.", "r²SCAN single point, 9 runs: from 35 s (20 atoms, 490 k-points) to 2.7 min (20 atoms, 600 k-points) on 16 vCPUs, summing to 12 min.", "Together these used 7.3 vCPU-hours.", "These runs were for 6 cuts of its faces together."]}}